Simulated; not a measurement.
{"formula": "Cs2FeCr(CN)6", "space_group": "Fm-3m", "property": "band gap", "method": {"name": "HSE06, without phonons or spin–orbit coupling", "program": "dft", "known_error": "In our tests on 44 magnetic insulators of 3d metals, HSE06 missed the measured gap, mostly an edge of absorption, by 0.7 eV on average, and was usually too wide."}, "notes": ["The least direct gap is taken within one spin.", "If this gap lies between the filled and the empty d levels of Fe, HSE06 may overstate it, since in pyrite it sets such levels over 1 eV farther apart than GW does (Zhang and Jiang, 2021, Front. Chem. 9, 747972).", "HSE06 can open a false gap in a magnetic chalcogenide, pnictide or intermetallic compound of V, Cr, Fe, Co or Ni that is really a metal, or make a real gap far too wide: in one of our tests three times the measured one.", "The remaining notes are on the crystal's structure and ground state.", "r²SCAN can choose the wrong magnetic order, or give one to a crystal that really has none."], "caution": "The crystal's structure or ground state is in some doubt; see the notes after the results.", "values": {"band_gap_eV": 1.76, "gap_type": "indirect", "valence_top_at": "X", "conduction_bottom_at": "Γ", "least_direct_gap_eV": 1.86, "least_direct_gap_at": "Γ"}, "structure": {"cell": {"a": 10.133}, "sites": [["Cs", "8c", 0.25, 0.25, 0.25], ["Fe", "4a", 0, 0, 0], ["Cr", "4b", 0.5, 0.5, 0.5], ["C", "24e", 0.1861, 0, 0], ["N", "24e", 0.3017, 0, 0]], "relaxed_in": "r²SCAN", "starting_structure": "a calculated one from the Open Quantum Materials Database"}, "ground_state": {"method": "r²SCAN", "program": "dft", "energy_above_hull_meV_per_atom": 43, "band_gap_eV": 0.38, "magnetic_order": "ferromagnetic", "kind_of_order_is_decided_in_this_method": false}, "notes_on_the_results": {"notes": ["Both edges belong to the minority spin.", "The remaining notes are on the crystal's structure and ground state.", "A distortion to a lower symmetry strains the crystal by up to 1.0% and shifts atoms by up to 0.04 Å, which is averaged out in the structure that is given."]}, "run_times": {"this_property": ["HSE06 single point with band energies (16 atoms, 3×3×3 k-mesh, bands at 5 k-points, spin-polarised): 30 s on 16 vCPUs (Intel Xeon)."]}}